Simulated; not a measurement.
{"property": "formation energy and charge levels of a defect in a 2D semiconductor or insulator", "host": "monolayer HfS₂ (1T)", "formula": "HfS2", "defect": "the atoms of CH₂ on a site of S", "symbol": "CH₂_S", "series": ["Groups on a site of S, in monolayer HfS₂, with what is put in changing", "Monolayers with CH₂ on the site of an anion, with the host changing"], "method": "Plane-wave PAW DFT in our DFT code, on a free-standing monolayer that repeats only in its plane, with no symmetry and no vibrations. r²SCAN+rVV10 made 77 rough relaxations in a cell of 36 sites at one k-point, from different sites, remade bonds, random moves and net spins, and from the lowest neutral shapes among 120 relaxations in a learned potential. The search had no starts from the learned potential PET-MAD. In 3,051 other cases its starts gave a neutral form over 0.1 eV (4% of a typical gap) below the other first starts' in 1.0%, and such a form of another defect in 2.4%. That test covered only neutral states. r²SCAN+rVV10 relaxed the lowest few at each charge in the main cell of 108 sites at Γ, and HSE06, which has no dispersion here, relaxed the lowest few of those, and each charge's shape at the next. r²SCAN+rVV10 also tried HSE06's lowest. rev-vdW-DF2 relaxed only r²SCAN+rVV10's lowest, or failing that HSE06's. Each of these three functionals has its own lattice, which is held. Forces were brought under 0.025 eV/Å. The charges from −2 to +2 were tried. The screened hybrid is a single point on HSE06's structure. It is r²SCAN with a share of exact exchange that follows the sheet's calculated screening, from 10% at short range to 100% at long range. Spin–orbit coupling is only in the values that name it, which are single points with any moment along the normal. Each listed charge's lowest state in the main cell was tested by our DFT code's search for lower electronic states. A charged cell is corrected to a lone defect by our own form of the dielectric-slab correction (after Komsa and others, Phys. Rev. X 4, 031044), with r²SCAN+rVV10's static polarisabilities and the far atoms' potentials.", "lab_check_and_known_error": "This kind missed its lab check for levels, sites and ionisation energies, and passed it for the type of doping. The levels were measured by tunnelling in Mo and W dichalcogenides on substrates, while these sheets are free, and are themselves uncertain by 0.1 to 0.35 eV. With spin–orbit shifts added, HSE06's one-electron levels missed 21 measured depths by 0.30 eV on average (14% of the gap, against a mark of 10%), mostly by being shallower, and ordered 87% of clearly different pairs rightly. Its charge transition levels missed 12 by 0.29 eV (15%), the screened hybrid's by 0.27 (14%), and both ordered only 55% rightly. HSE06 had the measured type of doping in 24 of 26 cases, and the site, shape or spin in 10 of 14, some of them measured on thicker crystals, and two hosts' ionisation energies missed by 3% on average. Before doubtful measurements were set aside those were 25 of 29, 10 of 15 and, for three hosts, 6%. No formation energy was checked against a measurement. In r²SCAN+rVV10, and mostly in Mo and W dichalcogenides, a cell about twice as large moved formation energies and levels by 0.02 eV on average (under 1% of the mean energy or gap), though a shallow carrier's can move by 0.2. In that functional VASP repeated 49 formation energies to 0.02 eV on average (0.7% of their mean size), and 99 levels to under 0.01 eV (0.3% of the gap). In 59 cases from across this kind, a search with three times the starts found an HSE06 state that was over 0.1 eV lower (4% of a typical gap) at 10 of 195 charges, by up to 0.85 eV, though at none in a Mo or W dichalcogenide.", "definitions": "A defect counts as named while its guests stay near their sites and no other atom leaves its own by most of a bond. Other defects of the same atoms, such as swaps, weren't searched in full. Charge transition levels are thermodynamic, between the lowest shapes and spins found at each charge, and include the weakly screened energy of charging a sheet in vacuum. Of the band gaps, only the screened hybrid's and G₀W₀'s have that energy too, so a level just beyond another method's edge (a negative depth) can be inside a free sheet's gap. The screened hybrid's depths can be a few tenths of an eV too large, as its gap is mostly wider than G₀W₀'s and lacks spin–orbit coupling. A substrate or a dielectric would narrow the gap, and make donors and acceptors shallower. A carrier spreads over the cell if its mean weight on the outer half of the atoms is over 60% of that on all. A charge that is only such a carrier isn't counted, and a method that doesn't hold a charge has no value for its levels. A defect that is positive at mid-gap acts as a donor, and one that is negative as an acceptor, while a neutral one may still be a deep trap. There two charges are given where a level lies within 0.1 eV, and a neutral defect's spread carrier counts as given up. The screening length is 2π times the in-plane polarisability. One-electron levels are Kohn–Sham eigenvalues above that method's valence band, aligned by the far atoms with no charge correction. They're among the ten bands on either side of the last filled one, less those that spread over the cell. Without spin or spin–orbit coupling each holds two electrons. HSE06's solid reservoirs have r²SCAN+rVV10's cells, which are scaled to its own minimum unless they hold layers, chains or molecules. In a limit that is rich in one of the host's elements, the monolayer sets the other's, and no further compound is considered. A method in which the monolayer is unstable against its elements has no such limits. Heights count from the bent sheet, and nearest atoms are in Å from the defect's middle, with z along the normal. Moments are Hirshfeld's. A small v is a vacancy.", "notes": ["At the charge -1, HSE06 didn't hold a further electron at the defect.", "At the charge -2, r²SCAN+rVV10 didn't hold a further electron at the defect."], "host_values": {"lattice_constants_Å": {"HSE06": [3.649], "r²SCAN+rVV10": [3.633], "rev-vdW-DF2": [3.629]}, "bonds_in_HSE06_Å": {"Hf–S": [2.55]}, "band_gap_eV": {"HSE06": 2.18, "screened hybrid": 3.05, "r²SCAN+rVV10": 1.63, "rev-vdW-DF2": 1.22, "r²SCAN+rVV10 with spin–orbit coupling": 1.56, "G₀W₀ from r²SCAN, on HSE06's structure": 3.04}, "valence_band_from_the_vacuum_eV": {"HSE06": -7.06, "screened hybrid": -7.5, "r²SCAN+rVV10": -6.71, "rev-vdW-DF2": -6.52, "r²SCAN+rVV10 with spin–orbit coupling": -6.64}, "static_screening_length_in_r²SCAN+rVV10_Å": 101.8, "carriers_trapped_by_the_perfect_sheet": {"about": "In the same cells and methods, the sheet with no defect was searched for a pair of holes or of electrons that traps itself, from joined atoms and broken bonds, and in HSE06 for a single carrier, from a few distortions. A positive depth means that they are lower trapped than in the band, and a negative one that the state is metastable. No barrier to trapping was calculated, and none of this was checked against a measurement.", "states": [{"carriers": "two holes", "structure_in_HSE06": "Of the host's atoms, these have drawn together: S–S from 3.65 to 2.09 Å. Of the host's atoms, these have drawn apart: Hf–S from 2.55 to 3.66 Å (×2). The sheet bends by 0.2 Å across the cell.", "transition": "(+2/0)", "above_the_valence_band_eV": {"HSE06": -0.27, "screened hybrid": 0.06, "r²SCAN+rVV10": -0.7}}]}, "formation_energy_eV_per_formula_unit": {"HSE06": -5.32, "r²SCAN+rVV10": -5.21, "rev-vdW-DF2": -4.72}}, "formation_energy_when_neutral_eV": {"from graphite, H₂ gas and α-S": {"HSE06": 2.31, "r²SCAN+rVV10": 2.27, "rev-vdW-DF2": 2.25}, "on the two limits": "They are lower bounds, since a guest's own compounds with the host's elements may form first, which can raise them by several eV.", "Hf-rich, with C from graphite and H from H₂ gas": {"HSE06": -0.35, "r²SCAN+rVV10": -0.33, "rev-vdW-DF2": -0.11}, "S-rich, with C from graphite and H from H₂ gas": {"HSE06": 2.31, "r²SCAN+rVV10": 2.27, "rev-vdW-DF2": 2.25}}, "charge_with_the_Fermi_level_at_mid_gap": {"HSE06": "0", "screened hybrid": "0", "r²SCAN+rVV10": "0", "rev-vdW-DF2": "0"}, "charges_stable_within_the_gap": {"HSE06": [2, 0], "screened hybrid": [2, 0]}, "charge_transition_levels": [{"transition": "(+2/+1)", "caution": "Some of these results are doubtful; see the notes after them.", "from_the_vacuum_eV": {"HSE06": -6.67, "screened hybrid": -6.85}, "above_the_valence_band_eV": {"HSE06": 0.39, "screened hybrid": 0.64}, "below_the_conduction_band_eV": {"HSE06": 1.79, "screened hybrid": 2.41}, "notes_on_the_results": {"caution": ["At the charge +2 the same atoms were 0.6 eV lower as another defect, in r²SCAN+rVV10's rough search, which isn't counted. In HSE06 the charge +1 is never the lowest (negative U)."]}}, {"transition": "(+1/0)", "from_the_vacuum_eV": {"HSE06": -7.12, "screened hybrid": -7.11}, "above_the_valence_band_eV": {"HSE06": -0.07, "screened hybrid": 0.39}, "below_the_conduction_band_eV": {"HSE06": 2.25, "screened hybrid": 2.67}, "notes_on_the_results": {"caution": ["In HSE06 the charge +1 is never the lowest (negative U)."]}}, {"transition": "(+2/0)", "caution": "Some of these results are doubtful; see the notes after them.", "from_the_vacuum_eV": {"HSE06": -6.9, "screened hybrid": -6.98, "r²SCAN+rVV10": -7.01, "rev-vdW-DF2": -6.96, "r²SCAN+rVV10 with spin–orbit coupling": -7.0}, "above_the_valence_band_eV": {"HSE06": 0.16, "screened hybrid": 0.51, "r²SCAN+rVV10": -0.3, "rev-vdW-DF2": -0.44, "r²SCAN+rVV10 with spin–orbit coupling": -0.36}, "below_the_conduction_band_eV": {"HSE06": 2.02, "screened hybrid": 2.54, "r²SCAN+rVV10": 1.93, "rev-vdW-DF2": 1.66, "r²SCAN+rVV10 with spin–orbit coupling": 1.92}, "notes_on_the_results": {"caution": ["At the charge +2 the same atoms were 0.6 eV lower as another defect, in r²SCAN+rVV10's rough search, which isn't counted."]}}], "agreement_of_the_methods": "HSE06, r²SCAN+rVV10 and rev-vdW-DF2 agree on the sign of the formation energy from the elements, and span 0.06 eV, or 3% of the largest. HSE06, screened hybrid, r²SCAN+rVV10 and rev-vdW-DF2 agree on its charge at mid-gap. From the vacuum, the 2 functionals' (+2/+1) levels span 0.18 eV, or 8% of HSE06's gap. From the vacuum, the 2 functionals' (+1/0) levels span 0.01 eV, or 0% of HSE06's gap. From the vacuum, the 4 functionals' (+2/0) levels span 0.11 eV, or 5% of HSE06's gap.", "states": [{"charge": 2, "method": "HSE06", "net_spin_μB": 0, "structure": "One C lies 0.82 Å inwards and 0.89 Å sideways from a site of S, with 2 H at 1.08 Å, 1 S at 1.83 Å and 2 Hf at 2.25 and 2.38 Å. From it, that site's other neighbours are 1 Hf at 3.47 Å. One H lies 0.84 Å inwards and 0.33 Å sideways from a site of S, with 1 C at 1.09 Å and 1 Hf at 2.40 Å. One H lies 0.11 Å outwards and 1.39 Å sideways from a site of S, with 1 C at 1.08 Å. The sheet bends by 0.2 Å across the cell.", "Bader_charges_e": ["C -0.68", "H -0.03", "H +0.12"], "one_electron_levels_in_the_gap_eV": {"HSE06": [], "r²SCAN+rVV10 with spin–orbit coupling": []}, "charge_correction_eV": 1.92, "nearest_atoms": ["C -0.25 0.06 0.72", "H 0.82 0.29 0.64", "H -0.57 -0.36 1.66", "S -1.07 -0.46 -0.83", "Hf -1.49 1.87 0.21", "Hf 0.68 -2.04 0.08", "Hf 2.61 1.69 -0.41", "S -1.22 -2.84 1.59", "S 2.27 -0.65 -1.39", "S -3.18 0.56 1.63", "S 0.42 2.56 -1.35", "Hf -3.19 -1.69 0.36", "S 4.10 0.56 1.26", "S 2.49 -2.76 1.50", "S 2.41 3.54 1.27", "S -1.27 3.84 1.56"]}, {"charge": 1, "method": "HSE06", "net_spin_μB": 1, "structure": "One C lies 0.21 Å inwards from a site of S, with 2 H at 1.10 Å and 3 Hf at 2.48 (×2) and 2.57 Å. One H lies 0.50 Å outwards and 0.84 Å sideways from a site of S, with 1 C at 1.10 Å. One H lies 0.50 Å outwards and 0.84 Å sideways from a site of S, with 1 C at 1.10 Å. The sheet bends by 0.1 Å across the cell.", "largest_moments_μB": ["C 0.52", "Hf 0.06"], "Bader_charges_e": ["C -0.88", "H +0.08", "H +0.08"], "one_electron_levels_in_the_gap_eV": {"HSE06": ["0.99: down, empty, 37% on C, 32% on S, 19% on Hf, 12% on H"]}, "charge_correction_eV": 0.49, "nearest_atoms": ["C 0.01 -0.01 1.09", "H 0.39 0.74 1.80", "H -0.40 -0.74 1.81", "Hf 0.01 -2.11 -0.21", "Hf 1.84 1.05 -0.22", "Hf -1.88 1.08 -0.27", "S 1.79 3.09 1.31", "S -1.78 -3.10 1.32", "S -1.79 3.06 1.31", "S 1.77 -3.08 1.34", "S -3.54 0.02 1.32", "S 3.55 0.01 1.34", "S 0.00 2.12 -1.59", "S -1.84 -1.06 -1.59", "S 1.85 -1.07 -1.60"], "next_states_found": [{"higher_by_eV": {"HSE06": 1.16}, "net_spin_μB": 1, "structure": "One C lies 0.83 Å inwards and 0.90 Å sideways from a site of S, with 2 H at 1.08 Å, 1 S at 1.83 Å and 2 Hf at 2.25 and 2.39 Å. From it, that site's other neighbours are 1 Hf at 3.47 Å. One H lies 0.85 Å inwards and 0.33 Å sideways from a site of S, with 1 C at 1.09 Å and 1 Hf at 2.40 Å. One H lies 0.10 Å beyond the sheet's outer plane of atoms, leaning from its nearest atom, with 1 C at 1.08 Å. The sheet bends by 0.2 Å across the cell."}]}, {"charge": 0, "method": "HSE06", "net_spin_μB": 0, "structure": "One C lies 0.35 Å inwards from a site of S, with 2 H at 1.11 Å and 3 Hf at 2.21 and 2.36 (×2) Å. One H lies 0.47 Å outwards and 0.74 Å sideways from a site of S, with 1 C at 1.11 Å and 1 Hf at 2.23 Å. One H lies 0.24 Å outwards and 0.94 Å sideways from a site of S, with 1 C at 1.11 Å.", "Bader_charges_e": ["C -1.20", "H +0.03", "H +0.06"], "one_electron_levels_in_the_gap_eV": {"HSE06": [], "r²SCAN+rVV10 with spin–orbit coupling": []}, "nearest_atoms": ["C 0.05 0.03 1.02", "H 0.70 0.40 1.85", "H -0.75 -0.43 1.62", "Hf 1.73 1.00 -0.04", "Hf 0.10 -2.04 -0.10", "Hf -1.72 1.12 -0.09", "S -3.54 0.05 1.38", "S -1.72 -3.09 1.37", "S 3.65 0.03 1.38", "S 1.85 3.15 1.39", "S -1.76 -1.01 -1.49", "S 1.92 -1.04 -1.54", "S 0.06 2.19 -1.54", "S -1.75 3.17 1.39", "S 1.87 -3.10 1.39", "Hf -3.57 -2.06 -0.04"]}], "lowest_neutral_shapes_of_the_search": [{"method": "r²SCAN+rVV10, roughly, in the small cell", "above_the_lowest_eV": 0.0, "net_spin_μB": 0, "structure": "One C lies 0.34 Å inwards from a site of S, with 2 H at 1.11 Å and 3 Hf at 2.21, 2.34 and 2.37 Å. One H lies 0.48 Å outwards and 0.74 Å sideways from a site of S, with 1 C at 1.11 Å and 1 Hf at 2.24 Å. One H lies 0.26 Å outwards and 0.94 Å sideways from a site of S, with 1 C at 1.11 Å and 1 Hf at 2.45 Å."}, {"method": "r²SCAN+rVV10, roughly, in the small cell", "above_the_lowest_eV": 0.01, "net_spin_μB": 0, "structure": "One C lies 0.34 Å inwards from a site of S, with 2 H at 1.11 Å and 3 Hf at 2.27 (×2) and 2.39 Å. One H lies 0.38 Å outwards and 0.84 Å sideways from a site of S, with 1 C at 1.11 Å and 1 Hf at 2.26 Å. One H lies 0.39 Å outwards and 0.84 Å sideways from a site of S, with 1 C at 1.11 Å and 1 Hf at 2.29 Å."}], "run_times": ["r²SCAN+rVV10 single point in our DFT code (36 atoms): 14 s on 4 vCPUs (AMD EPYC).", "r²SCAN+rVV10 rough relaxations of the search, up to eight in turn, in our DFT code, 17 runs (38 atoms): 77 to 1,322 s each on 4 vCPUs (AMD EPYC 9755).", "relaxations with a learned potential, and not DFT (38 atoms): 6 s on one shared H100.", "r²SCAN+rVV10 single point in our DFT code, 4 runs (108 to 110 atoms): 45 to 146 s each on 16 vCPUs (AMD EPYC, AMD EPYC 9755).", "r²SCAN+rVV10 relaxation in our DFT code, 11 runs (110 atoms): 218 to 1,136 s each on 16 vCPUs (AMD EPYC 9755, Intel Xeon 6975P-C, Intel Xeon Platinum 8259CL).", "HSE06 single point in our DFT code (108 atoms): 14 s on one H200.", "HSE06 relaxation in our DFT code, 7 runs (110 atoms): 17 to 30 s each on one H100.", "HSE06 search for a lower electronic state in our DFT code, 3 runs (110 atoms): 49 to 69 s each on one H100.", "r²SCAN+rVV10 search for a lower electronic state in our DFT code, 2 runs (110 atoms): 571 to 720 s each on 16 vCPUs (AMD EPYC 9755).", "screened hybrid single point in our DFT code (108 atoms): 819 s on 16 vCPUs (AMD EPYC).", "screened hybrid single point with a search for a lower electronic state in our DFT code, 3 runs (110 atoms): 71 to 151 s each on one H100.", "rev-vdW-DF2 single point in our DFT code (108 atoms): 36 s on 16 vCPUs (AMD EPYC).", "rev-vdW-DF2 relaxation with a search for a lower electronic state in our DFT code, 3 runs (110 atoms): 193 to 913 s each on 16 vCPUs (AMD EPYC 9755).", "r²SCAN+rVV10 spin–orbit single point in our DFT code (108 atoms): 107 s on 32 vCPUs (AMD EPYC).", "r²SCAN+rVV10 spin–orbit single point with a search for a lower electronic state in our DFT code, 2 runs (110 atoms): 26 to 27 s each on one H100."]}